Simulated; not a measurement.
{"material": "amorphous B₀.₆Sc₀.₄O₁.₅ on monolayer WSe₂", "family": "amorphous insulators on monolayer channels", "design": {"channel": "WSe2", "host": "B", "guest": "Sc", "share": 0.4, "nitrogen": 0}, "what": "one periodic stack of amorphous B₀.₆Sc₀.₄O₁.₅ and monolayer WSe₂, with two interfaces", "formula": "Sc23W12B35H8O91Se24", "method": "A stack is periodic, with one perfect trigonal prismatic sheet of 12 formula units between the two faces of a film of the insulator. The film was melted and quenched alone by the learned potential PET-MAD, with every mass set to 25 u, and four hydrogens on each face, which extra anions balance (two H₂O in an oxide). Restraints kept it within 21 Å, the anions apart, and each hydrogen on an anion near its face. That potential, with D3's dispersion, laid the sheet on the film and set the stack's height. Then r²SCAN+rVV10 relaxed its atoms for up to about eight steps at Γ, and r²SCAN at one other k-point lined up the sheet and the film's middle by the potentials at their atoms. The insulator's edges are medians over 6 cells of the glass alone, which PET-MAD quenched and r²SCAN relaxed. They are from PBE0 with 1/ε∞ of exact exchange, in one snapshot of PET-MAD's zero-point and 300 K vibrations. The sheet is cut from the 2H crystal, as r²SCAN+rVV10 relaxes that. Its edges are the free sheet's in HSE06, each moved as spin–orbit coupling moves r²SCAN's. The code is our DFT code, but for the crystal, the spin–orbit shifts and the glass's ε∞, which are VASP's.", "check_against_measurements": {"summary": "This method failed its check, against 20 barriers for holes by photoemission on MoS₂ and WS₂ of one or more layers. A change of insulator was 1.31 eV off (root mean square), where 0.5 was allowed and predicting no change gives 1.28. The values were 1.0 eV off, and the worst, one each of TiO₂ and ZnO, 2.5 eV. Three changes of channel on silica were 0.95 eV off, against 0.57. Six conduction edges by internal photoemission were from 0.4 eV too low to 1.4 eV too high. These figures are from before hydrogen was tethered to the anions in the melt. The channel's gap, which the barrier for electrons subtracts, is unchecked, as are the density, the permittivity and the bonds.", "properties": {}}, "caveats": ["The barriers rest on the dipoles of the film's faces, which the potential and the assumed amount of hydrogen set, and the standard errors leave that out. The potential feels no long-range field, and nothing keeps a film unpolarised. So a stack's barriers are for the film's middle, between faces whose own can differ by 2 eV. An insulator that is grown on a sheet may meet it quite differently, and its screening of the sheet's gap isn't included.", "A stack has a gap if r²SCAN gives it over 0.3 eV at its one k-point. The others are averaged in, and the mean is unsound if they are the majority.", "By our own rule, a cell is partly crystallised if its cations' strongest Bragg peak is over half a perfect crystal's. Glassy ones have 0.15 to 0.4 of it, and some lie between.", "The hybrid's gaps of these glasses can miss those of real films by about 2 eV either way. Silica's is 9.9 eV against a measured 8.9 (Afanas'ev and Stesmans, 2000).", "The quick quench leaves defects in some films, such as molecules of water, or silicon with under four anions."], "this_stack": {"electron_barrier_ev": 2.866, "hole_barrier_ev": 3.133, "r2scan_gap_at_one_k_point_ev": 2.292}, "mean_of_all_stacks": {"electron_barrier_ev": 2.166, "hole_barrier_ev": 3.831, "percent_with_a_gap": 100.0}, "partly_crystallised": false, "strongest_bragg_peak_of_the_cations": 0.133, "closest_pair_across_without_hydrogen": {"atoms": "Se–O", "angstrom": 3.17}, "hydrogens_on_no_anion": 0, "quench_ps": 15.0, "structure_from_learned_potential": {"lattice_angstrom": [[11.424, 0.0, 0.0], [-5.712, 9.894, 0.0], [0.0, 0.0, 25.386]], "sites_fractional": [["W", 0.1529, 0.6622, 0.0583], ["Se", 0.8196, 0.3282, 0.993], ["Se", 0.8194, 0.3291, 0.1234], ["W", 0.3193, 0.9944, 0.0586], ["Se", 0.9867, 0.6619, 0.9925], ["Se", 0.9862, 0.6634, 0.1231], ["W", 0.1535, 0.1613, 0.0585], ["Se", 0.8192, 0.8278, 0.9923], ["Se", 0.8207, 0.8293, 0.1237], ["W", 0.3196, 0.4952, 0.0589], ["Se", 0.9874, 0.1616, 0.9931], ["Se", 0.9851, 0.1603, 0.123], ["W", 0.4866, 0.8286, 0.0586], ["Se", 0.1535, 0.4951, 0.993], ["Se", 0.1522, 0.4951, 0.124], ["W", 0.4856, 0.3279, 0.0592], ["Se", 0.1545, 0.9959, 0.9924], ["Se", 0.1528, 0.9942, 0.1237], ["W", 0.6532, 0.6626, 0.0586], ["Se", 0.3198, 0.3288, 0.9937], ["Se", 0.3189, 0.328, 0.1245], ["W", 0.8189, 0.9942, 0.0579], ["Se", 0.486, 0.6614, 0.9931], ["Se", 0.4865, 0.6621, 0.1243], ["W", 0.6531, 0.1608, 0.0588], ["Se", 0.3201, 0.8284, 0.9929], ["Se", 0.3192, 0.8281, 0.1242], ["W", 0.8202, 0.4962, 0.0582], ["Se", 0.487, 0.1609, 0.9941], ["Se", 0.4859, 0.1611, 0.1245], ["W", 0.9866, 0.8291, 0.0576], ["Se", 0.6517, 0.4943, 0.9937], ["Se", 0.6536, 0.4959, 0.1241], ["W", 0.9864, 0.3284, 0.0584], ["Se", 0.6528, 0.995, 0.9926], ["Se", 0.6535, 0.9944, 0.1241], ["O", 0.6394, 0.1335, 0.5949], ["O", 0.4668, 0.5427, 0.7593], ["B", 0.1881, 0.9378, 0.7097], ["O", 0.4687, 0.0725, 0.6556], ["O", 0.4038, 0.9624, 0.5447], ["B", 0.4042, 0.786, 0.3241], ["O", 0.2306, 0.309, 0.4979], ["Sc", 0.8544, 0.9228, 0.507], ["O", 0.1198, 0.8026, 0.83], ["B", 0.2256, 0.6126, 0.5191], ["O", 0.7529, 0.4173, 0.7394], ["B", 0.4386, 0.3025, 0.8401], ["Sc", 0.1483, 0.1678, 0.5526], ["O", 0.8663, 0.3233, 0.4604], ["B", 0.841, 0.4223, 0.3534], ["O", 0.808, 0.6183, 0.873], ["O", 0.1165, 0.8856, 0.282], ["Sc", 0.048, 0.3309, 0.4794], ["Sc", 0.8715, 0.8204, 0.713], ["O", 0.7312, 0.696, 0.3487], ["O", 0.6182, 0.9774, 0.6632], ["O", 0.0533, 0.0344, 0.239], ["O", 0.6975, 0.4556, 0.4813], ["O", 0.165, 0.8368, 0.5214], ["B", 0.6685, 0.284, 0.7301], ["O", 0.7255, 0.7048, 0.4911], ["B", 0.5245, 0.6629, 0.7378], ["O", 0.0081, 0.1847, 0.4135], ["B", 0.1478, 0.9474, 0.5282], ["B", 0.7956, 0.2001, 0.8422], ["O", 0.7883, 0.8888, 0.7677], ["O", 0.7403, 0.2821, 0.3417], ["O", 0.5713, 0.5893, 0.424], ["Sc", 0.8818, 0.4715, 0.5139], ["O", 0.8207, 0.5581, 0.5758], ["O", 0.0487, 0.2394, 0.2431], ["Sc", 0.6281, 0.529, 0.5464], ["Sc", 0.643, 0.8247, 0.6286], ["B", 0.8626, 0.2431, 0.7133], ["B", 0.0578, 0.6998, 0.7939], ["O", 0.941, 0.6275, 0.4583], ["Sc", 0.3086, 0.7646, 0.7234], ["O", 0.3174, 0.7539, 0.5069], ["Sc", 0.4217, 0.1378, 0.5805], ["O", 0.891, 0.1897, 0.8754], ["O", 0.9692, 0.4908, 0.3497], ["O", 0.1958, 0.0323, 0.8377], ["O", 0.5208, 0.8742, 0.2979], ["B", 0.2554, 0.2836, 0.6415], ["O", 0.8749, 0.1268, 0.7171], ["O", 0.2823, 0.782, 0.3218], ["B", 0.1167, 0.168, 0.2492], ["O", 0.2003, 0.8334, 0.6895], ["O", 0.1775, 0.3206, 0.6103], ["O", 0.3229, 0.2583, 0.809], ["O", 0.5594, 0.7686, 0.4702], ["O", 0.5314, 0.2221, 0.7305], ["Sc", 0.6694, 0.0525, 0.3203], ["O", 0.0376, 0.6022, 0.2377], ["O", 0.6423, 0.6451, 0.6101], ["B", 0.6082, 0.5855, 0.659], ["O", 0.1267, 0.6491, 0.7667], ["B", 0.1945, 0.1439, 0.8174], ["O", 0.7839, 0.0687, 0.3813], ["O", 0.0253, 0.9384, 0.5358], ["Sc", 0.5331, 0.8751, 0.5241], ["O", 0.7375, 0.4575, 0.3675], ["O", 0.7266, 0.2032, 0.7215], ["O", 0.5601, 0.4582, 0.6712], ["Sc", 0.1826, 0.5783, 0.3588], ["B", 0.2768, 0.3124, 0.3104], ["B", 0.6076, 0.686, 0.4626], ["O", 0.1639, 0.2481, 0.3438], ["O", 0.4988, 0.7676, 0.7454], ["O", 0.6263, 0.6913, 0.6961], ["O", 0.5106, 0.2475, 0.3552], ["B", 0.887, 0.5899, 0.6233], ["O", 0.5381, 0.0588, 0.3744], ["O", 0.9605, 0.8772, 0.8515], ["B", 0.4477, 0.1059, 0.3696], ["O", 0.5443, 0.312, 0.5424], ["Sc", 0.9524, 0.5516, 0.713], ["O", 0.4194, 0.2594, 0.8911], ["O", 0.7346, 0.0802, 0.8141], ["O", 0.9638, 0.1375, 0.5189], ["Sc", 0.0563, 0.4071, 0.623], ["O", 0.254, 0.5158, 0.4961], ["Sc", 0.8904, 0.021, 0.8195], ["B", 0.9294, 0.2326, 0.2497], ["O", 0.677, 0.0522, 0.4945], ["O", 0.5673, 0.2206, 0.4593], ["Sc", 0.4385, 0.3631, 0.7341], ["O", 0.2836, 0.636, 0.6642], ["O", 0.2791, 0.3148, 0.6923], ["O", 0.166, 0.5128, 0.2831], ["O", 0.9012, 0.8684, 0.2955], ["O", 0.72, 0.9199, 0.5626], ["O", 0.9732, 0.5395, 0.6338], ["O", 0.2511, 0.2444, 0.2627], ["O", 0.3989, 0.6798, 0.3531], ["O", 0.9522, 0.3559, 0.5555], ["B", 0.0663, 0.5078, 0.2564], ["O", 0.8713, 0.6558, 0.6666], ["Sc", 0.8076, 0.1459, 0.5575], ["Sc", 0.7588, 0.4694, 0.82], ["O", 0.8061, 0.1388, 0.2614], ["O", 0.2936, 0.2023, 0.6136], ["B", 0.3214, 0.6649, 0.6129], ["B", 0.8857, 0.06, 0.4068], ["B", 0.091, 0.9038, 0.8395], ["B", 0.0286, 0.9275, 0.2727], ["Sc", 0.5221, 0.6009, 0.3477], ["B", 0.5796, 0.0617, 0.6387], ["O", 0.214, 0.5938, 0.5771], ["O", 0.5485, 0.6675, 0.263], ["B", 0.8832, 0.0787, 0.6664], ["B", 0.4349, 0.0738, 0.7141], ["O", 0.9533, 0.7714, 0.3713], ["O", 0.0915, 0.5774, 0.4946], ["O", 0.9124, 0.1682, 0.627], ["O", 0.1533, 0.7053, 0.4122], ["B", 0.0685, 0.6484, 0.4531], ["Sc", 0.7804, 0.6273, 0.4202], ["O", 0.9228, 0.6437, 0.7808], ["B", 0.5964, 0.3217, 0.492], ["O", 0.0812, 0.1452, 0.807], ["B", 0.6433, 0.3216, 0.3553], ["O", 0.3039, 0.0596, 0.72], ["O", 0.4516, 0.7523, 0.5959], ["O", 0.4566, 0.9747, 0.7416], ["Sc", 0.1673, 0.854, 0.354], ["O", 0.3147, 0.0332, 0.3743], ["O", 0.3928, 0.4215, 0.3229], ["B", 0.112, 0.2855, 0.3836], ["O", 0.257, 0.0739, 0.5297], ["Sc", 0.6941, 0.1599, 0.4351], ["B", 0.2932, 0.8549, 0.525], ["B", 0.3207, 0.444, 0.5087], ["O", 0.9615, 0.3686, 0.7027], ["O", 0.5572, 0.3859, 0.817], ["O", 0.1496, 0.4113, 0.4011], ["B", 0.8647, 0.7808, 0.3374], ["O", 0.0638, 0.9212, 0.7225], ["Sc", 0.6365, 0.9741, 0.7459], ["O", 0.8699, 0.949, 0.4302], ["O", 0.4462, 0.4978, 0.527], ["O", 0.9507, 0.3725, 0.2406], ["O", 0.8498, 0.9462, 0.6609], ["O", 0.7834, 0.3104, 0.8398], ["H", 0.0955, 0.6943, 0.2498], ["H", 0.4673, 0.607, 0.244], ["H", 0.5503, 0.7546, 0.2652], ["H", 0.8727, 0.376, 0.2279], ["H", 0.8963, 0.7758, 0.8584], ["H", 0.7586, 0.6064, 0.9051], ["H", 0.9528, 0.2694, 0.8947], ["H", 0.5019, 0.2899, 0.9105]]}, "structure_after_r2scan": {"lattice_angstrom": [[11.424, 0.0, 0.0], [-5.712, 9.894, 0.0], [0.0, 0.0, 25.386]], "sites_fractional": [["W", 0.1093, 0.6055, 0.0579], ["Se", 0.7755, 0.271, 0.9925], ["Se", 0.7763, 0.2722, 0.1239], ["W", 0.2759, 0.9379, 0.0583], ["Se", 0.9431, 0.6051, 0.9918], ["Se", 0.9424, 0.6054, 0.1235], ["W", 0.1093, 0.1045, 0.0583], ["Se", 0.7759, 0.7721, 0.9923], ["Se", 0.7767, 0.772, 0.1241], ["W", 0.2761, 0.4378, 0.0581], ["Se", 0.9428, 0.1043, 0.9925], ["Se", 0.9418, 0.104, 0.1237], ["W", 0.4426, 0.7718, 0.0583], ["Se", 0.1094, 0.4381, 0.9922], ["Se", 0.1101, 0.4392, 0.1234], ["W", 0.442, 0.2711, 0.0583], ["Se", 0.1099, 0.9385, 0.9921], ["Se", 0.109, 0.9373, 0.124], ["W", 0.6097, 0.6057, 0.0583], ["Se", 0.2753, 0.2709, 0.9924], ["Se", 0.2756, 0.2712, 0.1242], ["W", 0.7755, 0.9381, 0.0582], ["Se", 0.4427, 0.6051, 0.9925], ["Se", 0.4424, 0.6047, 0.124], ["W", 0.6091, 0.1046, 0.0586], ["Se", 0.2763, 0.772, 0.9923], ["Se", 0.2756, 0.7714, 0.1242], ["W", 0.7768, 0.4389, 0.058], ["Se", 0.4427, 0.1042, 0.9928], ["Se", 0.442, 0.1047, 0.1243], ["W", 0.9427, 0.7716, 0.0578], ["Se", 0.6097, 0.4388, 0.9929], ["Se", 0.6095, 0.4385, 0.1239], ["W", 0.9428, 0.2714, 0.0581], ["Se", 0.609, 0.9386, 0.9925], ["Se", 0.6092, 0.9379, 0.1244], ["O", 0.6469, 0.1446, 0.5947], ["O", 0.4776, 0.5566, 0.7596], ["B", 0.1977, 0.9496, 0.7111], ["O", 0.4787, 0.0855, 0.6563], ["O", 0.4127, 0.9754, 0.5459], ["B", 0.4119, 0.7967, 0.3236], ["O", 0.2383, 0.3227, 0.5001], ["Sc", 0.8617, 0.9348, 0.5081], ["O", 0.1264, 0.8146, 0.8304], ["B", 0.2361, 0.6256, 0.5188], ["O", 0.7626, 0.4298, 0.7395], ["B", 0.4502, 0.3104, 0.8393], ["Sc", 0.1568, 0.1798, 0.5542], ["O", 0.8756, 0.3347, 0.4616], ["B", 0.8511, 0.4375, 0.3542], ["O", 0.8076, 0.6347, 0.8705], ["O", 0.1329, 0.9106, 0.284], ["Sc", 0.0583, 0.3425, 0.4798], ["Sc", 0.8806, 0.8325, 0.7144], ["O", 0.742, 0.7097, 0.3476], ["O", 0.6295, 0.9918, 0.6638], ["O", 0.0633, 0.0518, 0.2389], ["O", 0.7078, 0.4683, 0.4811], ["O", 0.1739, 0.8492, 0.5224], ["B", 0.679, 0.2961, 0.7306], ["O", 0.7352, 0.7163, 0.4918], ["B", 0.5371, 0.6758, 0.7373], ["O", 0.0155, 0.1934, 0.4142], ["B", 0.1557, 0.9592, 0.5292], ["B", 0.8077, 0.2165, 0.8412], ["O", 0.7961, 0.9033, 0.7676], ["O", 0.7529, 0.2953, 0.3454], ["O", 0.583, 0.6056, 0.4237], ["Sc", 0.8927, 0.4849, 0.514], ["O", 0.8297, 0.5688, 0.5759], ["O", 0.0555, 0.2545, 0.236], ["Sc", 0.6386, 0.5418, 0.5464], ["Sc", 0.6524, 0.8367, 0.6302], ["B", 0.8747, 0.2572, 0.7139], ["B", 0.0662, 0.7131, 0.7941], ["O", 0.9509, 0.6402, 0.4583], ["Sc", 0.3177, 0.7753, 0.724], ["O", 0.3277, 0.7676, 0.5077], ["Sc", 0.432, 0.1513, 0.5809], ["O", 0.9118, 0.2131, 0.8711], ["O", 0.979, 0.5085, 0.3493], ["O", 0.2043, 0.0444, 0.8377], ["O", 0.5288, 0.8853, 0.2978], ["B", 0.2657, 0.2953, 0.6429], ["O", 0.8884, 0.1417, 0.7185], ["O", 0.2888, 0.7908, 0.3204], ["B", 0.1252, 0.1862, 0.2465], ["O", 0.2096, 0.8445, 0.6909], ["O", 0.1858, 0.3312, 0.6119], ["O", 0.334, 0.2697, 0.8092], ["O", 0.5708, 0.7827, 0.4719], ["O", 0.5418, 0.2332, 0.7315], ["Sc", 0.6795, 0.0632, 0.3199], ["O", 0.0657, 0.6229, 0.2369], ["O", 0.6515, 0.6572, 0.6104], ["B", 0.6215, 0.5975, 0.6593], ["O", 0.1352, 0.661, 0.7676], ["B", 0.2049, 0.1564, 0.8171], ["O", 0.7921, 0.0769, 0.3817], ["O", 0.0325, 0.9489, 0.537], ["Sc", 0.5433, 0.8887, 0.5255], ["O", 0.7463, 0.4717, 0.3672], ["O", 0.738, 0.2163, 0.7216], ["O", 0.5725, 0.4699, 0.6717], ["Sc", 0.1915, 0.5891, 0.359], ["B", 0.2818, 0.3267, 0.3103], ["B", 0.6181, 0.6996, 0.4631], ["O", 0.1669, 0.2589, 0.3426], ["O", 0.5102, 0.7804, 0.7427], ["O", 0.6414, 0.7032, 0.697], ["O", 0.5212, 0.2594, 0.3559], ["B", 0.8965, 0.6024, 0.6233], ["O", 0.5495, 0.0706, 0.3742], ["O", 0.9677, 0.892, 0.8501], ["B", 0.4593, 0.118, 0.3705], ["O", 0.5546, 0.3243, 0.5421], ["Sc", 0.9621, 0.5647, 0.7131], ["O", 0.436, 0.261, 0.8891], ["O", 0.7422, 0.0941, 0.8149], ["O", 0.9724, 0.149, 0.5198], ["Sc", 0.0696, 0.4235, 0.6236], ["O", 0.2666, 0.5314, 0.4947], ["Sc", 0.9027, 0.0393, 0.8183], ["B", 0.9384, 0.2487, 0.2475], ["O", 0.6891, 0.0641, 0.4951], ["O", 0.5797, 0.2332, 0.4591], ["Sc", 0.4505, 0.3766, 0.7351], ["O", 0.2847, 0.6422, 0.6643], ["O", 0.2895, 0.3254, 0.6937], ["O", 0.1737, 0.5163, 0.2847], ["O", 0.9139, 0.8861, 0.2962], ["O", 0.728, 0.9321, 0.5643], ["O", 0.984, 0.5534, 0.634], ["O", 0.2582, 0.2659, 0.2614], ["O", 0.4074, 0.6917, 0.3534], ["O", 0.9651, 0.3706, 0.5558], ["B", 0.0808, 0.5203, 0.2561], ["O", 0.8803, 0.6685, 0.6664], ["Sc", 0.8179, 0.1606, 0.5582], ["Sc", 0.768, 0.4837, 0.8198], ["O", 0.8175, 0.1552, 0.2623], ["O", 0.3053, 0.2162, 0.6142], ["B", 0.3285, 0.6751, 0.6136], ["B", 0.8938, 0.0684, 0.4074], ["B", 0.0979, 0.9166, 0.8392], ["B", 0.0421, 0.948, 0.2737], ["Sc", 0.5315, 0.6133, 0.347], ["B", 0.589, 0.0741, 0.6391], ["O", 0.2243, 0.6044, 0.5765], ["O", 0.5543, 0.6765, 0.2622], ["B", 0.8925, 0.0916, 0.6676], ["B", 0.4444, 0.0857, 0.7146], ["O", 0.9635, 0.783, 0.3706], ["O", 0.1019, 0.5911, 0.4949], ["O", 0.9184, 0.1804, 0.6282], ["O", 0.1641, 0.7183, 0.4125], ["B", 0.0786, 0.6616, 0.4531], ["Sc", 0.7918, 0.6427, 0.4197], ["O", 0.9316, 0.6578, 0.7798], ["B", 0.6073, 0.3343, 0.4917], ["O", 0.0934, 0.1602, 0.8056], ["B", 0.6541, 0.334, 0.3571], ["O", 0.3136, 0.0716, 0.7206], ["O", 0.4594, 0.7652, 0.5987], ["O", 0.465, 0.9853, 0.7419], ["Sc", 0.1781, 0.8679, 0.3545], ["O", 0.3266, 0.0445, 0.3769], ["O", 0.3984, 0.4324, 0.3255], ["B", 0.1167, 0.2946, 0.3835], ["O", 0.2647, 0.0861, 0.5307], ["Sc", 0.7056, 0.1711, 0.4349], ["B", 0.3025, 0.8679, 0.5258], ["B", 0.331, 0.4584, 0.5088], ["O", 0.973, 0.383, 0.7035], ["O", 0.5672, 0.3991, 0.8157], ["O", 0.1539, 0.4203, 0.4014], ["B", 0.8758, 0.7949, 0.3368], ["O", 0.0732, 0.9319, 0.7244], ["Sc", 0.6468, 0.9882, 0.7466], ["O", 0.8784, 0.9575, 0.4309], ["O", 0.4568, 0.5113, 0.5267], ["O", 0.9594, 0.3893, 0.2402], ["O", 0.8597, 0.9592, 0.662], ["O", 0.7916, 0.3248, 0.8396], ["H", 0.1337, 0.712, 0.2488], ["H", 0.4744, 0.6148, 0.2425], ["H", 0.5565, 0.7638, 0.2628], ["H", 0.881, 0.3951, 0.2298], ["H", 0.9008, 0.7909, 0.8567], ["H", 0.7487, 0.6251, 0.8994], ["H", 0.9797, 0.2973, 0.8861], ["H", 0.5215, 0.2955, 0.9069]]}, "definitions": "The barrier for holes is the channel's valence edge less the insulator's, and that for electrons is the insulator's conduction edge less the channel's. By our own rule, the glass's valence edge passes over one filled level for every 20 anions, which in oxides usually puts it 0.2 to 0.7 eV under the highest, and with nitrogen can put it further. Its conduction edge passes over up to as many empty levels that are spread over fewer than ten atoms.", "run_times": ["r²SCAN and HSE06 on the channel in our DFT code, 2 runs (3 to 12 atoms): 24 to 45 s each on 16 vCPUs (AMD EPYC, Intel Xeon).", "melt, quench and vibrations of the glass with PET-MAD, 6 runs (120 atoms): 2,357 to 3,299 s each on 4 vCPUs (AMD EPYC).", "r²SCAN relaxation of the glass in our DFT code, 6 runs (120 atoms): 150 to 556 s each on 16 vCPUs (AMD EPYC).", "levels of the glass in our DFT code, once with HSE06 and twice with dielectric-dependent PBE0, 6 runs (120 atoms): 279 to 596 s each on 16 vCPUs (AMD EPYC, Intel Xeon).", "melt and quench of the film with PET-MAD, 16 runs (157 atoms): 1,929 to 2,889 s each on 4 vCPUs (AMD EPYC).", "relaxation of the sheet on the film with PET-MAD and D3, 16 runs (193 atoms): 492 to 846 s each on 4 vCPUs (AMD EPYC).", "r²SCAN+rVV10 relaxation of the stack in our DFT code, 16 runs (193 atoms): 77 to 153 s each on 16 vCPUs (AMD EPYC, Intel Xeon)."]}